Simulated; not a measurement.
{"formula": "Nb2CAs", "space_group": "P6_3/mmc", "property": "plasma frequency and Fermi velocity", "method": {"name": "r²SCAN", "program": "The DFT code and BoltzTraP2 26.3.1", "known_error": "In our tests on 28 metals, its plasma frequencies missed the measured ones by 13% in the median and were mostly too high, most of all in the magnets Fe and FeSn, at 1.7 and 2.6 times the measured."}, "notes": ["BoltzTraP2 interpolated the bands from 176 irreducible k-points. The sums over the Fermi surface are at 300 K, without spin–orbit coupling. The plasma frequency is Drude's, unscreened. All electrons are taken to have one mean free path λ, which isn't calculated. Correlations that make electrons heavier are left out."], "structure": {"cell": {"a": 3.344, "c": 11.877}, "sites": [["Nb", "4f", "1/3", "2/3", 0.5944], ["C", "2a", 0, 0, 0], ["As", "2c", "1/3", "2/3", 0.25]], "relaxed_in": "r²SCAN", "starting_structure": "a calculated one from the Materials Project"}, "values": {"plasma_frequency_eV": 5.16, "rms_fermi_velocity_1e5_m_per_s": 6.71, "resistivity_times_mean_free_path_1e-16_ohm_m2": 12.7, "lowest_plasma_frequency_eV": 4.81, "highest_plasma_frequency_eV": 5.8, "resistivity_times_mean_free_path_along_best_axis_1e-16_ohm_m2": 10.7, "resistivity_times_mean_free_path_along_worst_axis_1e-16_ohm_m2": 14.1}, "ground_state": {"method": "r²SCAN", "program": "dft", "energy_above_hull_meV_per_atom": 0, "magnetic_order": "none"}, "notes_on_the_results": {"notes": ["The plasma frequency is 4.81 eV in the ab plane and 5.80 along c, with a root mean square of 5.16.", "The resistivity times λ is 14.1 × 10⁻¹⁶ Ω m² in the ab plane and 10.7 along c, with a harmonic mean of 12.7."]}, "run_times": {"this_property": ["r²SCAN single point with band energies, 2 runs (8 atoms, 576 k-points): 10 s (bands at 176 k-points) and 13 s (bands at 72 k-points) on 4 vCPUs.", "r²SCAN single point with band energies (8 atoms, 576 k-points, bands at 320 k-points): 12 s on 16 vCPUs (AMD EPYC).", "BoltzTraP2, band interpolation and Boltzmann transport, 2 runs (8 atoms, 4 bands): 6 s (72 irreducible k-points) and 7 s (176 irreducible k-points) on 4 vCPUs (Intel Xeon).", "Together these used 5.6 vCPU-minutes."]}}